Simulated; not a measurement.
{"formula": "K2AgFeCl6", "space_group": "P2_1/c", "property": "Bader charges", "method": {"name": "r²SCAN+U+rVV10 (U = 2.5 eV on Fe), with Bader's analysis of the density", "program": "our DFT code", "known_error": "In our tests on over 100 crystals, our DFT code's and VASP's mean charges of an element differed by 0.01 e in the median, and by about 0.3 e at most, in perchlorates, where our DFT code's match a calculation with all the electrons."}, "notes": ["A Bader charge is not an oxidation state: in a salt it's usually smaller, and in an alloy it also counts how the atoms share the space.", "Our own script averages the atoms' charges, and gives any maximum of the density on a bond between two like atoms of a non-metal or metalloid to those atoms.", "The remaining notes are on the crystal's structure and ground state.", "In our tests on five chlorides and bromides, the gap in r²SCAN with a U was up to 1.5 eV too narrow.", "r²SCAN+U+rVV10 can choose the wrong magnetic order, or give one to a crystal that really has none."], "values": {"mean_charges_e": {"K": 0.87, "Ag": 0.67, "Fe": 1.66, "Cl": -0.68}, "mean_basin_volumes_Å3": {"K": 20.7, "Ag": 18.3, "Fe": 9.3, "Cl": 29.2}}, "structure": {"cell": {"a": 6.904, "b": 7.127, "c": 12.073, "beta": 124.57}, "sites": [["K", "4e", 0.2312, 0.0635, 0.7506], ["Ag", "2a", 0, 0, 0], ["Fe", "2d", 0.5, 0, 0.5], ["Cl", "4e", 0.1786, 0.188, 0.4629], ["Cl", "4e", 0.28, 0.7179, 0.466], ["Cl", "4e", 0.3364, 0.0058, 0.2639]], "relaxed_in": "r²SCAN+U+rVV10 (U = 2.5 eV on Fe)", "starting_structure": "a calculated one from the Alexandria database"}, "ground_state": {"method": "r²SCAN+U+rVV10", "program": "our DFT code", "energy_above_hull_meV_per_atom": 0, "magnetic_order": "antiferromagnetic"}, "run_times": {"this_property": ["Our DFT code, r²SCAN+U+rVV10 single point with Bader charges (20 atoms, 90 k-points, spin-polarised): 48 s on 16 vCPUs (AMD EPYC)."]}}